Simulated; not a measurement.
{"formula": "Ba3Ta2Se9", "space_group": "P2_1/c", "property": "relaxed structure and ground state", "method": {"name": "PBE", "program": "VASP 6.6.1", "in_general": "The crystal is relaxed with density functional theory in VASP, a plane-wave PAW code, using PBE, a GGA functional, with spin. DFT starts from a learned potential's guess (PET-MAD or PET-OMat) where that lies near the starting structure, and from the starting structure too where the guess goes far. A few collinear magnetic orders are tried wherever a moment survives, and the relaxation keeps the starting symmetry unless such an order lowers it. All this is at 0 K, for perfectly ordered crystals, without zero-point energy, spin–orbit coupling, a Hubbard U or long-range dispersion forces. VASP gives the energies, forces and stresses, and our own optimiser moves the atoms and the cell, with the stress corrected for the finite cutoff."}, "values": {"volume_Å3_per_atom": 29.75, "density_g_per_cm3": 5.92, "formation_energy_eV_per_atom": -1.295, "band_gap_eV": 1.29, "least_direct_gap_eV": 1.29, "magnetic_order": "none"}, "structure": {"cell": {"a": 7.429, "b": 12.658, "c": 17.851, "beta": 97.01}, "sites": [["Ba", "4e", 0.2343, 0.0943, 0.0809], ["Ba", "4e", 0.2487, 0.05, 0.4169], ["Ba", "4e", 0.2653, 0.7526, 0.747], ["Ta", "4e", 0.2103, 0.0662, 0.8488], ["Ta", "4e", 0.273, 0.0654, 0.6535], ["Se", "4e", -0.0114, 0.0262, 0.2532], ["Se", "4e", 0.026, 0.6415, 0.5839], ["Se", "4e", 0, 0.19, 0.6187], ["Se", "4e", 0.194, 0.5861, 0.0721], ["Se", "4e", 0.2237, 0.2288, 0.7498], ["Se", "4e", 0.3248, 0.5716, 0.4351], ["Se", "4e", 0.4395, 0.2186, 0.8765], ["Se", "4e", 0.5041, 0.5054, 0.2552], ["Se", "4e", 0.4757, 0.1626, 0.5789]], "relaxed_in": "PBE", "starting_structure": "a measured one from the Crystallography Open Database", "before_relaxation": {"space_group": "P2_1/c", "cell": {"a": 7.358, "b": 12.374, "c": 17.593, "beta": 97.36}, "sites": [["Ba", "4e", 0.2377, 0.0887, 0.084], ["Ba", "4e", 0.2449, 0.0703, 0.4203], ["Ba", "4e", 0.246, 0.7416, 0.7472], ["Ta", "4e", 0.2196, 0.0565, 0.8505], ["Ta", "4e", 0.2747, 0.0656, 0.6539], ["Se", "4e", 0.0017, 0.025, 0.2511], ["Se", "4e", 0.0022, 0.6521, 0.582], ["Se", "4e", 0.0106, 0.1902, 0.6153], ["Se", "4e", 0.2022, 0.5868, 0.0711], ["Se", "4e", 0.256, 0.2295, 0.7588], ["Se", "4e", 0.3127, 0.5838, 0.4398], ["Se", "4e", 0.4675, 0.2045, 0.8821], ["Se", "4e", 0.4916, 0.5177, 0.2596], ["Se", "4e", 0.4952, 0.1578, 0.585]]}}, "measured": ["Measured at an unlisted temperature: a = 7.358 Å, b = 12.374 Å, c = 17.593 Å and β = 97.36° (Chung and Lee, Inorganic Chemistry, 2013; COD 4337480). The relaxed volume is 4.9% larger. In the measured cell, the relaxed fractional coordinates put every atom within 0.28 Å of its measured place. One Se atom's nearest Se in the measured crystal lies at 2.95 Å, and in the relaxed one those two lie 2.74 Å apart. Either the calculation or the measurement may be at fault, since published coordinates are often much less sure than the cell."], "notes_on_the_results": {"notes": ["Relaxed Ba₃Ta₂Se₉: space group P2_1/c, 56 atoms in the primitive cell, 29.75 Å³ per atom, 5.92 g/cm³", "Neighbours: Ba1 has 10 Se at 3.34 to 4.14 Å and 2 Ta at 4.14 and 4.20 Å [1 more Se at 4.41 Å]. Ba2 has 10 Se at 3.31 to 4.15 Å [1 more Se at 4.41 Å]. Ba3 has 12 Se at 3.32 to 4.09 Å [distorted BaSe₁₂ anticuboctahedron]. Ta1 and Ta2 have 6 Se at 2.41 to 3.04 Å [TaSe₆ octahedron, uneven bonds, angles 59 to 105°]. Se1 has 2 Ta at 2.49 and 2.95 Å (82° apart) and 4 Ba (2 at 3.31 to 3.38 and 2 at 3.86 to 4.09 Å). Se2 has 1 Ta at 2.44 Å and 3 Ba (2 at 3.37 and 1 at 3.51 Å). Se3 has 1 Ta at 2.58 Å, 1 Se at 2.74 Å (Ta–Se–Se 62°) and 3 Ba (1 at 3.35, 1 at 3.38 and 1 at 3.57 Å). Se4 has 1 Ta at 2.43 Å and 4 Ba at 3.33 to 4.15 Å. Se5 has 2 Se at 2.61 and 2.74 Å, 2 Ta at 2.72 and 2.74 Å and 3 Ba (1 at 3.65, 1 at 3.76 and 1 at 3.80 Å). Se6 has 1 Ta at 2.41 Å and 4 Ba (2 at 3.34 to 3.47 and 2 at 4.01 to 4.14 Å). Se7 has 1 Ta at 2.58 Å, 1 Se at 2.61 Å (Ta–Se–Se 63°) and 2 Ba at 3.32 and 3.37 Å. Se8 has 2 Ta at 2.51 and 3.04 Å (79° apart) and 4 Ba at 3.49 to 3.81 Å. Se9 has 1 Ta at 2.46 Å and 4 Ba at 3.38 to 3.63 Å. The shortest Ta–Ta distance is 3.57 Å.", "DFT ends in this structure both from the starting structure and from a learned potential's guess.", "Formation energy: −1.295 eV per atom, from bcc Ba (space group Im-3m), bcc Ta (space group Im-3m) and trigonal Se (space group P3_121).", "Magnetism: no moments survive from a start with parallel spins.", "Band gap (PBE): 1.29 eV, direct, at Γ."]}, "run_times": {"this_calculation": ["The learned potential PET-MAD, first guess at the structure, which DFT may not use (56 atoms): 14 s on 4 vCPUs (AMD EPYC).", "VASP, PBE single point, 3 runs (56 atoms): from 9.8 min to 17 min (both of those: 4 k-points, spin-polarised, light settings) on 32 vCPUs, summing to 41 min.", "The learned potential PET-OMat, finite-difference Hessian to precondition DFT's relaxation, 2 runs (56 atoms): 18 to 40 s each on 4 vCPUs (AMD EPYC).", "VASP, PBE relaxation, 2 runs (56 atoms, 4 k-points): 31 min (5 steps) and 33 min (6 steps) on 32 vCPUs.", "VASP, PBE single point with band energies (56 atoms, 6 k-points, bands at 59 k-points): 71 min on 32 vCPUs (AMD EPYC).", "Together these used 94 vCPU-hours."]}}